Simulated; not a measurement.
{"formula": "Cu(C4H4N2)(SCN)", "space_group": "P2_1", "property": "infrared spectrum", "method": {"name": "r²SCAN+rVV10, from the harmonic vibrations at Γ and the Born charges, with the response to a field in r²SCAN", "program": "dft", "known_error": "In our tests of r²SCAN on 200 measured infrared and Raman lines of 41 crystals, half of the frequencies were within 1.6% and nine in ten within 7%, soft ones worst, but no intensity was compared with a measurement."}, "notes": ["By symmetry, the optical modes are 41A + 40B, seen in both Raman and infrared spectra.", "Only a few kinds of bond are examined in naming a mode's motion, so it may also stretch others.", "The lines are at their harmonic, transverse frequencies. Stability away from Γ wasn't calculated. Intensities are areas, averaged over directions and for a mole of the formula as it's written. A relative one has the largest as 100. Brackets give the direction of the field that is absorbed. Only the main shares of the kinetic energy are given.", "Harmonic stretches of bonds to H lie several per cent above the real ones.", "The remaining notes are on the crystal's structure and ground state.", "r²SCAN+rVV10 puts Cu's and Ag's filled d levels too high, so such a compound's gap is typically 0.6 to 1.1 eV too narrow, and can close."], "values": {"infrared_active_lines": 81, "strongest_line_cm-1": 2133, "its_intensity_km_per_mol": 407, "total_intensity_km_per_mol": 1105, "highest_polar_longitudinal_frequency_cm-1": 3210, "lines": [{"frequency_cm-1": 32, "symmetry": "A (∥ b)", "relative_intensity": 0, "raman_active": true, "kinetic_energy": "Cu 58%, S 21%, N 16%"}, {"frequency_cm-1": 36, "symmetry": "A (∥ b)", "relative_intensity": 0, "raman_active": true, "kinetic_energy": "Cu 52%, S 15%, N 15%"}, {"frequency_cm-1": 57, "symmetry": "B (⊥ b)", "relative_intensity": 0, "raman_active": true, "kinetic_energy": "C 60%, Cu 25%"}, {"frequency_cm-1": 68, "symmetry": "A (∥ b)", "relative_intensity": 0, "raman_active": true, "kinetic_energy": "C 69%", "motion": "shifts C₄H₄N₂ groups"}, {"frequency_cm-1": 74, "symmetry": "A (∥ b)", "relative_intensity": 0, "raman_active": true, "kinetic_energy": "C 76%", "motion": "shifts C₄H₄N₂ groups"}, {"frequency_cm-1": 91, "symmetry": "B (⊥ b)", "relative_intensity": 0, "raman_active": true, "kinetic_energy": "C 39%, N 33%, Cu 20%", "motion": "shifts C₄H₄N₂ groups"}, {"frequency_cm-1": 92, "symmetry": "A (∥ b)", "relative_intensity": 0, "raman_active": true, "kinetic_energy": "N 41%, C 35%", "motion": "turns C₄H₄N₂ groups"}, {"frequency_cm-1": 101, "symmetry": "B (⊥ b)", "relative_intensity": 0, "raman_active": true, "kinetic_energy": "Cu 32%, C 27%, N 26%"}, {"frequency_cm-1": 108, "symmetry": "B (⊥ b)", "relative_intensity": 3, "raman_active": true, "kinetic_energy": "C 46%, N 28%", "motion": "turns C₄H₄N₂ groups"}, {"frequency_cm-1": 128, "symmetry": "B (⊥ b)", "relative_intensity": 6, "raman_active": true, "kinetic_energy": "N 40%, C 30%, Cu 21%"}, {"frequency_cm-1": 136, "symmetry": "B (⊥ b)", "relative_intensity": 2, "raman_active": true, "kinetic_energy": "C 43%, N 25%, Cu 17%", "motion": "turns C₄H₄N₂ groups"}, {"frequency_cm-1": 138, "symmetry": "A (∥ b)", "relative_intensity": 0, "raman_active": true, "kinetic_energy": "C 45%, N 26%", "motion": "turns C₄H₄N₂ groups"}, {"frequency_cm-1": 153, "symmetry": "B (⊥ b)", "relative_intensity": 6, "raman_active": true, "kinetic_energy": "N 42%, C 33%"}, {"frequency_cm-1": 154, "symmetry": "A (∥ b)", "relative_intensity": 0, "raman_active": true, "kinetic_energy": "C 29%, S 27%, N 24%"}, {"frequency_cm-1": 159, "symmetry": "A (∥ b)", "relative_intensity": 0, "raman_active": true, "kinetic_energy": "N 64%, C 22%"}, {"frequency_cm-1": 167, "symmetry": "A (∥ b)", "relative_intensity": 0, "raman_active": true, "kinetic_energy": "N 51%, S 29%", "motion": "turns SCN groups"}, {"frequency_cm-1": 168, "symmetry": "B (⊥ b)", "relative_intensity": 2, "raman_active": true, "kinetic_energy": "Cu 34%, N 25%, S 22%"}, {"frequency_cm-1": 182, "symmetry": "A (∥ b)", "relative_intensity": 0, "raman_active": true, "kinetic_energy": "S 48%, N 20%, C 15%"}, {"frequency_cm-1": 187, "symmetry": "A (∥ b)", "relative_intensity": 0, "raman_active": true, "kinetic_energy": "N 33%, S 32%, C 25%"}, {"frequency_cm-1": 188, "symmetry": "B (⊥ b)", "relative_intensity": 3, "raman_active": true, "kinetic_energy": "S 46%, N 35%"}, {"frequency_cm-1": 203, "symmetry": "A (∥ b)", "relative_intensity": 0, "raman_active": true, "kinetic_energy": "C 40%, N 23%, S 19%"}, {"frequency_cm-1": 204, "symmetry": "B (⊥ b)", "relative_intensity": 1, "raman_active": true, "kinetic_energy": "S 47%, N 32%", "motion": "turns SCN groups"}, {"frequency_cm-1": 220, "symmetry": "B (⊥ b)", "relative_intensity": 0, "raman_active": true, "kinetic_energy": "C 35%, S 28%, N 18%"}, {"frequency_cm-1": 279, "symmetry": "A (∥ b)", "relative_intensity": 0, "raman_active": true, "kinetic_energy": "Cu 54%, S 29%"}, {"frequency_cm-1": 300, "symmetry": "B (⊥ b)", "relative_intensity": 0, "raman_active": true, "kinetic_energy": "S 40%, Cu 36%"}, {"frequency_cm-1": 374, "symmetry": "A (∥ b)", "relative_intensity": 0, "raman_active": true, "kinetic_energy": "C 52%, N 24%, H 24%", "motion": "bends C₄H₄N₂ groups"}, {"frequency_cm-1": 379, "symmetry": "B (⊥ b)", "relative_intensity": 2, "raman_active": true, "kinetic_energy": "C 53%, N 25%, H 23%", "motion": "bends C₄H₄N₂ groups"}, {"frequency_cm-1": 398, "symmetry": "B (⊥ b)", "relative_intensity": 3, "raman_active": true, "kinetic_energy": "C 41%, N 36%, H 22%", "motion": "bends C₄H₄N₂ groups"}, {"frequency_cm-1": 401, "symmetry": "A (∥ b)", "relative_intensity": 0, "raman_active": true, "kinetic_energy": "C 41%, N 38%, H 21%", "motion": "bends C₄H₄N₂ groups"}, {"frequency_cm-1": 435, "symmetry": "A (∥ b)", "relative_intensity": 0, "raman_active": true, "kinetic_energy": "C 71%, N 21%", "motion": "bends SCN groups"}, {"frequency_cm-1": 438, "symmetry": "B (⊥ b)", "relative_intensity": 0, "raman_active": true, "kinetic_energy": "C 71%, N 24%", "motion": "bends SCN groups"}, {"frequency_cm-1": 443, "symmetry": "A (∥ b)", "relative_intensity": 0, "raman_active": true, "kinetic_energy": "C 73%, N 21%", "motion": "bends SCN groups"}, {"frequency_cm-1": 449, "symmetry": "B (⊥ b)", "relative_intensity": 0, "raman_active": true, "kinetic_energy": "C 70%, N 25%", "motion": "bends SCN groups"}, {"frequency_cm-1": 648, "symmetry": "B (⊥ b)", "relative_intensity": 0, "raman_active": true, "kinetic_energy": "C 59%, N 35%", "motion": "bends C₄H₄N₂ groups"}, {"frequency_cm-1": 649, "symmetry": "A (∥ b)", "relative_intensity": 1, "raman_active": true, "kinetic_energy": "C 59%, N 34%", "motion": "bends C₄H₄N₂ groups"}, {"frequency_cm-1": 685, "symmetry": "B (⊥ b)", "relative_intensity": 0, "raman_active": true, "kinetic_energy": "C 70%, N 22%", "motion": "bends C₄H₄N₂ groups"}, {"frequency_cm-1": 685, "symmetry": "A (∥ b)", "relative_intensity": 0, "raman_active": true, "kinetic_energy": "C 70%, N 22%", "motion": "bends C₄H₄N₂ groups"}, {"frequency_cm-1": 756, "symmetry": "A (∥ b)", "relative_intensity": 1, "raman_active": true, "kinetic_energy": "H 63%, C 21%, N 16%", "motion": "bends C₄H₄N₂ groups"}, {"frequency_cm-1": 757, "symmetry": "B (⊥ b)", "relative_intensity": 16, "raman_active": true, "kinetic_energy": "H 68%, C 20%", "motion": "bends C₄H₄N₂ groups"}, {"frequency_cm-1": 776, "symmetry": "B (⊥ b)", "relative_intensity": 5, "raman_active": true, "kinetic_energy": "N 36%, C 34%, H 29%", "motion": "bends C₄H₄N₂ groups"}, {"frequency_cm-1": 779, "symmetry": "A (∥ b)", "relative_intensity": 0, "raman_active": true, "kinetic_energy": "H 36%, C 32%, N 32%", "motion": "bends C₄H₄N₂ groups"}, {"frequency_cm-1": 799, "symmetry": "B (⊥ b)", "relative_intensity": 1, "raman_active": true, "kinetic_energy": "N 41%, S 34%, C 24%", "motion": "stretches C–S"}, {"frequency_cm-1": 806, "symmetry": "A (∥ b)", "relative_intensity": 23, "raman_active": true, "kinetic_energy": "N 40%, S 35%, C 24%", "motion": "stretches C–S"}, {"frequency_cm-1": 944, "symmetry": "A (∥ b)", "relative_intensity": 0, "raman_active": true, "kinetic_energy": "H 78%, C 22%", "motion": "bends C₄H₄N₂ groups"}, {"frequency_cm-1": 946, "symmetry": "B (⊥ b)", "relative_intensity": 0, "raman_active": true, "kinetic_energy": "H 78%, C 22%", "motion": "bends C₄H₄N₂ groups"}, {"frequency_cm-1": 986, "symmetry": "A (∥ b)", "relative_intensity": 0, "raman_active": true, "kinetic_energy": "H 69%, C 30%", "motion": "bends C₄H₄N₂ groups"}, {"frequency_cm-1": 990, "symmetry": "B (⊥ b)", "relative_intensity": 0, "raman_active": true, "kinetic_energy": "H 70%, C 29%", "motion": "bends C₄H₄N₂ groups"}, {"frequency_cm-1": 1000, "symmetry": "B (⊥ b)", "relative_intensity": 0, "raman_active": true, "kinetic_energy": "N 56%, C 37%"}, {"frequency_cm-1": 1004, "symmetry": "A (∥ b)", "relative_intensity": 3, "raman_active": true, "kinetic_energy": "N 56%, C 36%"}, {"frequency_cm-1": 1025, "symmetry": "B (⊥ b)", "relative_intensity": 0, "raman_active": true, "kinetic_energy": "H 73%, C 27%", "motion": "bends C₄H₄N₂ groups"}, {"frequency_cm-1": 1028, "symmetry": "A (∥ b)", "relative_intensity": 0, "raman_active": true, "kinetic_energy": "H 73%, C 26%", "motion": "bends C₄H₄N₂ groups"}, {"frequency_cm-1": 1081, "symmetry": "B (⊥ b)", "relative_intensity": 0, "raman_active": true, "kinetic_energy": "C 58%, H 23%, N 19%", "motion": "bends C₄H₄N₂ groups"}, {"frequency_cm-1": 1082, "symmetry": "A (∥ b)", "relative_intensity": 0, "raman_active": true, "kinetic_energy": "C 57%, H 31%", "motion": "bends C₄H₄N₂ groups"}, {"frequency_cm-1": 1092, "symmetry": "A (∥ b)", "relative_intensity": 0, "raman_active": true, "kinetic_energy": "N 49%, C 28%, H 24%", "motion": "bends C₄H₄N₂ groups"}, {"frequency_cm-1": 1094, "symmetry": "B (⊥ b)", "relative_intensity": 0, "raman_active": true, "kinetic_energy": "H 44%, C 30%, N 26%"}, {"frequency_cm-1": 1094, "symmetry": "A (∥ b)", "relative_intensity": 2, "raman_active": true, "kinetic_energy": "C 44%, H 43%"}, {"frequency_cm-1": 1097, "symmetry": "B (⊥ b)", "relative_intensity": 0, "raman_active": true, "kinetic_energy": "C 38%, N 32%, H 29%", "motion": "bends C₄H₄N₂ groups"}, {"frequency_cm-1": 1161, "symmetry": "B (⊥ b)", "relative_intensity": 1, "raman_active": true, "kinetic_energy": "H 87%", "motion": "bends C₄H₄N₂ groups"}, {"frequency_cm-1": 1167, "symmetry": "A (∥ b)", "relative_intensity": 1, "raman_active": true, "kinetic_energy": "H 86%", "motion": "bends C₄H₄N₂ groups"}, {"frequency_cm-1": 1235, "symmetry": "A (∥ b)", "relative_intensity": 0, "raman_active": true, "kinetic_energy": "N 44%, C 41%, H 16%", "motion": "stretches C–N"}, {"frequency_cm-1": 1235, "symmetry": "B (⊥ b)", "relative_intensity": 1, "raman_active": true, "kinetic_energy": "N 43%, C 41%, H 16%", "motion": "stretches C–N"}, {"frequency_cm-1": 1310, "symmetry": "A (∥ b)", "relative_intensity": 0, "raman_active": true, "kinetic_energy": "H 65%, N 22%", "motion": "bends C₄H₄N₂ groups"}, {"frequency_cm-1": 1311, "symmetry": "B (⊥ b)", "relative_intensity": 6, "raman_active": true, "kinetic_energy": "H 66%, N 21%", "motion": "bends C₄H₄N₂ groups"}, {"frequency_cm-1": 1428, "symmetry": "B (⊥ b)", "relative_intensity": 20, "raman_active": true, "kinetic_energy": "H 51%, C 40%", "motion": "bends C₄H₄N₂ groups"}, {"frequency_cm-1": 1429, "symmetry": "A (∥ b)", "relative_intensity": 1, "raman_active": true, "kinetic_energy": "H 52%, C 40%", "motion": "bends C₄H₄N₂ groups"}, {"frequency_cm-1": 1479, "symmetry": "A (∥ b)", "relative_intensity": 6, "raman_active": true, "kinetic_energy": "H 44%, C 43%"}, {"frequency_cm-1": 1480, "symmetry": "B (⊥ b)", "relative_intensity": 8, "raman_active": true, "kinetic_energy": "H 44%, C 43%"}, {"frequency_cm-1": 1591, "symmetry": "A (∥ b)", "relative_intensity": 8, "raman_active": true, "kinetic_energy": "C 77%", "motion": "stretches C–C"}, {"frequency_cm-1": 1591, "symmetry": "B (⊥ b)", "relative_intensity": 0, "raman_active": true, "kinetic_energy": "C 77%", "motion": "stretches C–C"}, {"frequency_cm-1": 1600, "symmetry": "B (⊥ b)", "relative_intensity": 0, "raman_active": true, "kinetic_energy": "C 77%", "motion": "stretches C–C"}, {"frequency_cm-1": 1601, "symmetry": "A (∥ b)", "relative_intensity": 1, "raman_active": true, "kinetic_energy": "C 77%", "motion": "stretches C–C"}, {"frequency_cm-1": 2133, "symmetry": "A (∥ b)", "relative_intensity": 100, "raman_active": true, "kinetic_energy": "C 59%, N 41%", "motion": "stretches C–N"}, {"frequency_cm-1": 2141, "symmetry": "B (⊥ b)", "relative_intensity": 15, "raman_active": true, "kinetic_energy": "C 59%, N 41%", "motion": "stretches C–N"}, {"frequency_cm-1": 3156, "symmetry": "A (∥ b)", "relative_intensity": 0, "raman_active": true, "kinetic_energy": "H 92%", "motion": "stretches C–H"}, {"frequency_cm-1": 3156, "symmetry": "B (⊥ b)", "relative_intensity": 0, "raman_active": true, "kinetic_energy": "H 92%", "motion": "stretches C–H"}, {"frequency_cm-1": 3184, "symmetry": "A (∥ b)", "relative_intensity": 0, "raman_active": true, "kinetic_energy": "H 92%", "motion": "stretches C–H"}, {"frequency_cm-1": 3184, "symmetry": "B (⊥ b)", "relative_intensity": 0, "raman_active": true, "kinetic_energy": "H 92%", "motion": "stretches C–H"}, {"frequency_cm-1": 3202, "symmetry": "B (⊥ b)", "relative_intensity": 2, "raman_active": true, "kinetic_energy": "H 92%", "motion": "stretches C–H"}, {"frequency_cm-1": 3202, "symmetry": "A (∥ b)", "relative_intensity": 0, "raman_active": true, "kinetic_energy": "H 92%", "motion": "stretches C–H"}, {"frequency_cm-1": 3209, "symmetry": "A (∥ b)", "relative_intensity": 4, "raman_active": true, "kinetic_energy": "H 91%", "motion": "stretches C–H"}, {"frequency_cm-1": 3210, "symmetry": "B (⊥ b)", "relative_intensity": 2, "raman_active": true, "kinetic_energy": "H 91%", "motion": "stretches C–H"}]}, "structure": {"cell": {"a": 3.695, "b": 10.457, "c": 8.198, "beta": 98.17}, "sites": [["Cu", "2a", 0.2016, 0, 0.0967], ["C", "2a", 0.1078, 0.8489, 0.5483], ["C", "2a", 0.194, 0.7192, 0.5462], ["C", "2a", 0.2881, 0.2895, 0.0848], ["C", "2a", 0.3052, 0.6728, 0.404], ["C", "2a", 0.3201, 0.7581, 0.2753], ["N", "2a", 0.1264, 0.928, 0.4229], ["N", "2a", 0.2335, 0.8818, 0.2854], ["N", "2a", 0.2443, 0.1789, 0.097], ["H", "2a", 0.019, 0.893, 0.6557], ["H", "2a", 0.1707, 0.6583, 0.6508], ["H", "2a", 0.3812, 0.5738, 0.3914], ["H", "2a", 0.403, 0.7285, 0.1595], ["S", "2a", 0.3452, 0.4447, 0.0697]], "relaxed_in": "r²SCAN+rVV10", "starting_structure": "a measured one from the Crystallography Open Database"}, "ground_state": {"method": "r²SCAN+rVV10", "program": "dft", "energy_above_hull_meV_per_atom": 309, "magnetic_order": "none"}, "notes_on_the_results": {"notes": ["The Born charges, as means over directions and each element's atoms, are 0.43 for Cu, 0.14 for C, −0.36 for N, 0.15 for H and −0.65 for S. A line's dipole needn't follow from the mean Born charges, since their principal values run from −0.12 to 0.78 for Cu, from −0.46 to 2.25 for C, from −1.00 to 0.57 for N and from −1.59 to −0.10 for S.", "The remaining notes are on the crystal's structure and ground state.", "Its volume ends 7% smaller than in the measured structure from which it began. The calculation leaves out thermal and zero-point expansion."]}, "run_times": {"this_property": ["r²SCAN+rVV10 finite-difference Γ-point phonons with their ground state (28 atoms, 72 k-points): 24 min on 16 vCPUs (Intel Xeon).", "r²SCAN DFPT permittivity and Born charges with their ground state (28 atoms, 72 k-points, further k-points of its own for the field's response): 20 s on 16 vCPUs (AMD EPYC).", "Together these used 6.5 vCPU-hours."]}}